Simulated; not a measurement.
{"formula": "Mg2Cd3TeS4", "space_group": "I-4m2", "property": "surface energy and band edges", "of": {"face": "(1 1 10)", "termination": "CdS, with Mg at 0.12 Å beneath it as cut"}, "method": {"name": "r²SCAN+rVV10 on a slab, with HSE06 for the band edges that are marked so", "program": "dft", "known_error": "In our tests on ten faces, ionisation energies were on average 0.4 eV off in HSE06 and 0.8 in r²SCAN, and up to 1.1 and 1.7 too low (MgO), and seven faces' affinities 0.3 and 0.4 eV off on average, and up to 0.9 and 1.2; the surface energy is untested."}, "notes": ["The cut breaks 3.2 Cd–S (2.55 Å), 3.2 Mg–S (2.46 Å) and 1.6 Cd–Te (2.77 Å) bonds per nm², for the two new faces together.", "The slab is bare and stoichiometric. A learned potential (PET-OMat) chose its cut and starting positions, from which r²SCAN+rVV10 relaxed it, with its middle held. A reconstruction may have been missed.", "The values leave out spin–orbit coupling.", "The remaining notes are on the crystal's structure and ground state.", "The gap in r²SCAN+rVV10 is typically 20 to 30% too narrow, by our tests."], "values": {"surface_energy_J_per_m2": 0.56, "ionisation_energy_eV": 5.49, "electron_affinity_eV": 4.15, "ionisation_energy_hse06_eV": 5.73, "electron_affinity_hse06_eV": 3.95, "gap_at_face_eV": 1.34, "tensile_surface_stress_averaged_over_directions_N_per_m": 0.2, "outer_atoms_move_out_from_slab_middle_A": {"Cd": -0.5, "S": 0.02}}, "structure": {"cell": {"a": 4.211, "c": 28.906}, "sites": [["Mg", "4e", 0, 0, 0.4066], ["Cd", "2a", 0, 0, 0], ["Cd", "4e", 0, 0, 0.1875], ["Te", "2c", 0, 0.5, 0.25], ["S", "4f", 0, 0.5, 0.0495], ["S", "4f", 0, 0.5, 0.6375]], "relaxed_in": "r²SCAN+rVV10", "starting_structure": "a calculated one, made by putting other elements into a structure from the Materials Project or the Crystallography Open Database and relaxing it with the learned potential PET-OMat", "slab": {"atoms": 80, "thickness_A": 16.6, "surface_cell": {"a": 5.96, "b": 20.75, "gamma": 90.0}}}, "ground_state": {"method": "r²SCAN+rVV10", "program": "dft", "energy_above_hull_meV_per_atom": 51, "magnetic_order": "none"}, "run_times": {"this_property": ["The learned potential PET-OMat, first guess at the structure, which DFT may not use (10 atoms): 9 s on 4 vCPUs (AMD EPYC).", "The learned potential PET-OMat, screening and relaxations of candidate slabs, 4 runs (at most 128 atoms): from 29 s (1 face) to 7.7 min (14 faces) on 16 vCPUs, summing to 10 min.", "r²SCAN+rVV10 relaxation in a fixed cell (50 atoms, 3 k-points, cell with vacuum, 5 steps): 5 s on one H100 GPU.", "r²SCAN+rVV10 relaxation in a fixed cell, 5 runs (cell with vacuum): from 17 s (40 atoms, 9 k-points, 4 steps) to 83 s (80 atoms, 4 k-points, 5 steps) on 16 vCPUs (AMD EPYC), summing to 3.5 min.", "r²SCAN+rVV10 single point, 9 runs: from 7 s (10 atoms, 48 k-points) to 3.4 min (80 atoms, 4 k-points, cell with vacuum) on 4 vCPUs, summing to 10 min.", "r²SCAN+rVV10 single point, 9 runs: from 17 s (20 atoms, 75 k-points) to 57 s (80 atoms, 5 k-points, cell with vacuum) on 16 vCPUs, summing to 5.0 min.", "r²SCAN+rVV10 single point, 4 runs: from 6 s (20 atoms, 500 k-points) to 8 s (50 atoms, 52 k-points, cell with vacuum) on one H100 GPU, summing to 27 s.", "r²SCAN+rVV10 single point with band energies, 3 runs (cell with vacuum): from 79 s (40 atoms, 25 k-points, bands at 28 k-points) to 4.7 min (80 atoms, 5 k-points, bands at 15 k-points) on 16 vCPUs (AMD EPYC), summing to 9.1 min.", "r²SCAN+rVV10 single point with band energies, 2 runs (10 atoms, bands at 1 k-point): 7 s (25 k-points) and 16 s (81 k-points) on 4 vCPUs.", "HSE06 single point with band energies (10 atoms, 81 k-points, bands at 1 k-point): 59 s on 16 vCPUs (AMD EPYC).", "HSE06 single point (50 atoms, 3 k-points, cell with vacuum): 16 min on 32 vCPUs (AMD EPYC).", "HSE06 single point, 2 runs (cell with vacuum): 3.6 min (20 atoms, 9 k-points) and 25 min (50 atoms, 3 k-points) on 16 vCPUs (AMD EPYC).", "Together these used 25 vCPU-hours and 33 s of an H100.", "These runs were for 6 cuts of its faces together."]}}